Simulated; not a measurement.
{"formula": "NaCa2IO6", "space_group": "P2_1/c", "property": "point defect", "of": {"defect": "Ca on Na's site"}, "method": {"name": "DD-RSH-CAM supercell at one k-point, with the atoms held where r²SCAN left them after a search in PBEsol, and corrected for its size", "program": "VASP 6.6.1, with our DFT code for the band gap and the permittivities, and pydefect 0.10.1 for the correction"}, "notes": ["Charges from +1 to −1 were calculated, in a supercell of 80 atoms whose images lie 11.0 Å apart. There, at one mean-value k-point, away from Γ, VASP relaxed twelve defect structures with PBEsol, and then, with r²SCAN, the best at each charge that the defect held. A relaxation stops, often at its first step in the second functional, once it is predicted to gain under 4 meV more in the first or 8 meV in the second, and that gain is counted. One that runs out of steps may have up to 50 meV left. The size correction (after Kumagai and Oba) uses a static permittivity of 8.8 to 12.4 by axis.", "This Ca has its usual valence at a charge of +1, so at −1 the last electrons may be trapped on the host's atoms beside it. Only the nearest neighbours are listed, so longer bonds may be left out.", "In our tests on nine oxides of Zn, Cd or main-group metals, DD-RSH-CAM's gap was always wider than the measured one, by 0.7 eV on average. So this gap may be too wide, and levels may lie nearer one edge or both than is given.", "The remaining notes are on the crystal's structure and ground state.", "The gap in r²SCAN is typically 20 to 30% too narrow, by our tests."], "caution": "Some of these results are doubtful; see the notes after them.", "structure": {"cell": {"a": 5.517, "b": 5.797, "c": 9.566, "beta": 124.07}, "sites": [["Na", "2a", 0, 0, 0], ["Ca", "4e", 0.2246, 0.0593, 0.7436], ["I", "2d", 0.5, 0, 0.5], ["O", "4e", 0.1769, 0.1749, 0.4543], ["O", "4e", 0.2636, 0.7333, 0.4276], ["O", "4e", 0.3933, 0.0565, 0.2789]], "relaxed_in": "r²SCAN", "starting_structure": "a calculated one from the Materials Project"}, "values": {"host_band_gap_eV": 7.09, "stable_charges": null, "transition_levels": [{"charges": "+1/-1", "above_valence_band_eV": null, "below_conduction_band_eV": null}]}, "ground_state": {"method": "r²SCAN", "program": "our DFT code", "energy_above_hull_meV_per_atom": 0, "magnetic_order": "none"}, "notes_on_the_results": {"notes": ["VASP then ran DD-RSH-CAM on two of the defect's structures and on the perfect cell, with the atoms held. Those are the states that were stable in r²SCAN or might become so, and the hybrid hasn't tested any other charge. The valence-band top is the perfect cell's highest level, moved by r²SCAN's step from its k-point to the true top, and the gap of 7.1 eV is DD-RSH-CAM's by our DFT code. These values leave out spin–orbit coupling, which hardly changes the ground state's gap. DD-RSH-CAM's share of exact exchange falls from 100% at short range to 32% at long range, which is the inverse of the crystal's electronic permittivity, and is half way between at 0.3 Å.", "The study in r²SCAN has these doubts. At a charge of −1, but for the move of the conduction-band bottom to HSE06's, electrons are bound hardly more deeply than in the perfect crystal, if at all, and may lie on the host. So that charge isn't counted. Whether a charge more negative than 0 is stable isn't known, since that turns on an energy that this method can't give. The hybrid ran only on its structures, so a level beside a charge of −1 isn't settled here either.", "As the Fermi level rises through the gap, the defect's charge seems to go from +1 to −1. (+1/−1) isn't settled: at a charge of 0, the search for a trapped electron found only one that has at most a quarter of its orbital on any one atom, and whose depth this method can't give. Such a carrier can still be a small polaron that one atom shares with its neighbours. By r²SCAN or r²SCAN+rVV10, with the self-interaction taken out, most that we examined had over two thirds of their orbital on seven atoms. Whatever that state's energy, the charges +1 and −1 cross 6.07 eV above the valence-band top and 1.02 eV below the conduction-band bottom, so the donor level is at least that deep. The charge of −1 may not be stable at all, since the state at a charge of 0 may lie lower.", "Counting from the valence-band top, the study from r²SCAN's energies, in HSE06's gap of 4.9 eV, has (+1/−1) unsettled at 4.19 eV. Not all of that study's levels are settled.", "At a charge of +1, it has 6 O at 2.26 to 2.31 Å, where Na had 6 O at 2.27 to 2.36 Å. At a charge of −1, it has 6 O at 2.15 to 2.34 Å, where Na had 6 O at 2.27 to 2.36 Å.", "At a charge of −1, DD-RSH-CAM leaves a force of 1.0 eV/Å, net of any in the perfect cell, on an atom, so that state might gain up to some tenths of an eV by relaxing."], "on_the_method": {"known_error": "This sort of defect wasn't checked systematically, but donors' levels deeper than 0.1 eV were 0.4 eV from measured ones on average, and anion vacancies' 0.2 eV."}}, "run_times": {"this_property": ["Our DFT code, r²SCAN DFPT permittivity and Born charges with their ground state (20 atoms, 36 k-points, further k-points of its own for the field's response): 15 s on 16 vCPUs (AMD EPYC).", "Our DFT code, RPA@r²SCAN dielectric matrix at one q-point with its ground state (20 atoms, 2 k-points, 1,057 empty bands, 150 eV screening cutoff): 46 s on 16 vCPUs (Intel Xeon).", "Our DFT code, DD-RSH-CAM single point (20 atoms, 24 k-points): 83 s on 16 vCPUs (Intel Xeon).", "Our DFT code, DD-RSH-CAM's screened stand-in single point with band energies (20 atoms, 24 k-points, bands at 3 k-points): 80 s on 16 vCPUs (Intel Xeon).", "Our DFT code, r²SCAN single point (20 atoms, 36 k-points): 14 s on 4 vCPUs (Intel Xeon).", "Our DFT code, HSE06 single point with band energies (20 atoms, 24 k-points, bands at 3 k-points): 67 s on 16 vCPUs (Intel Xeon).", "Our DFT code, r²SCAN single point with band energies (20 atoms, 72 k-points, bands at 4 k-points): 19 s on 4 vCPUs (Intel Xeon).", "Our DFT code, r²SCAN DFPT Γ-point phonons, permittivity and Born charges with their ground state (20 atoms, 36 k-points, further k-points of its own for the field's response): 41 s on 16 vCPUs (AMD EPYC).", "pydefect, finite-size charge corrections, 22 runs: 2 to 3 s each on 4 vCPUs (AMD EPYC), summing to 57 s.", "Its runs, timed or not, include those on the perfect crystal, and the semilocal search for the defect's structures."]}}